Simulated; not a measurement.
{"formula": "Sr3EuCl8", "space_group": "I4/mmm", "property": "electric field gradients and quadrupole couplings", "method": {"name": "r²SCAN+rVV10", "program": "dft", "known_error": "In our tests on 74 crystals, none a known magnet or with a U, 83 quadrupole couplings lay typically 10% from the measured ones, but small ones can be far off, and in four salts with nearly degenerate d orbitals Fe's Mössbauer splittings were mostly 1.6 to 3 times too large."}, "notes": ["The gradients are for atoms at rest. Vzz is the tensor's principal value of largest size. A coupling is the size of eQVzz/h, for the isotope's tabulated quadrupole moment Q (Stone, IAEA, INDC(NDS)-0833, 2021). A site's number counts its element's sites in the structure's order.", "Spin–orbit coupling is left out, which can move the gradients at and beside Eu. In our tests it moved some heavy elements' by next to nothing, and Bi's in Bi₂Se₃ by over half.", "The gradients are those of the magnetic state, whose order, uneven filling of the orbitals or slight distortion can give a site a gradient or an asymmetry that the structure's symmetry forbids. Where it makes a site's atoms differ, the largest is given. An NQR line leaves out the hyperfine field of that order, which would split it.", "The remaining notes are on the crystal's structure and ground state.", "r²SCAN can make the volume of a compound of divalent Eu 5% too small.", "r²SCAN puts europium's filled 4f states too high, so the real gap may be much wider than r²SCAN's.", "r²SCAN+rVV10 can choose the wrong magnetic order, or give one to a crystal that really has none."], "caution": "The crystal's structure or ground state is in some doubt; see the notes after the results.", "structure": {"cell": {"a": 6.938, "c": 13.875}, "sites": [["Sr", "2a", 0, 0, 0], ["Sr", "4d", 0, 0.5, 0.25], ["Eu", "2b", 0, 0, 0.5], ["Cl", "16m", 0.2493, 0.2493, 0.3753]], "relaxed_in": "r²SCAN+rVV10", "starting_structure": "a calculated one, made by putting other elements into a structure from the Materials Project or the Crystallography Open Database and relaxing it with the learned potential PET-OMat"}, "values": {"sites": {"Sr1": {"Vzz_1e21_V_per_m2": 0.09, "asymmetry": 0.0, "isotope": "87Sr", "quadrupole_coupling_size_MHz": 0.663, "highest_NQR_line_MHz": 0.111}, "Sr2": {"Vzz_1e21_V_per_m2": -0.044, "asymmetry": 0.0, "isotope": "87Sr", "quadrupole_coupling_size_MHz": 0.328, "highest_NQR_line_MHz": 0.055}, "Eu": {"Vzz_1e21_V_per_m2": 0.0}, "Cl": {"Vzz_1e21_V_per_m2": 0.24, "asymmetry": 0.08, "Vzz_axis": "towards a neighbouring Eu", "isotope": "35Cl", "quadrupole_coupling_size_MHz": 0.469, "highest_NQR_line_MHz": 0.235}}}, "ground_state": {"method": "r²SCAN+rVV10", "program": "dft", "energy_above_hull_meV_per_atom": 13, "magnetic_order": "ferromagnetic", "kind_of_order_is_decided_in_this_method": false}, "notes_on_the_results": {"notes": ["Among the atoms of Cl, Vzz lies along 4 different directions.", "By Löwdin's projections, Cl's p orbital along the axis of Vzz holds 1.82 electrons, and the two across it 1.83 each on average. These counts move charge from anions to cations, so they compare only between sites with like neighbours, and to about 0.03 electron. In our tests an imbalance of under 0.2 electron followed the gradient poorly.", "At Eu, Vzz is under 0.005 in size, and is counted as zero.", "The remaining notes are on the crystal's structure and ground state.", "The magnetic order is undecided, since the lowest states are too close to rank with confidence.", "The gap depends on the order: in r²SCAN+rVV10 and on the same k-points, another state, with opposed spins and no net moment, has a gap that is 0.08 eV wider."]}, "run_times": {"this_property": ["r²SCAN+rVV10 single point with electric field gradients (12 atoms, 128 k-points, spin-polarised): 39 s on 16 vCPUs (Intel Xeon).", "r²SCAN+rVV10 single point (12 atoms, 128 k-points, spin-polarised): 13 s on 16 vCPUs (AMD EPYC).", "Together these used 14 vCPU-minutes."]}}